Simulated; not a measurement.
{"formula": "C18H19NO2", "space_group": "P-1", "property": "Bader charges", "method": {"name": "r²SCAN+rVV10, with Bader's analysis of the density", "program": "our DFT code", "known_error": "In our tests on over 100 crystals, our DFT code's and VASP's mean charges of an element differed by 0.01 e in the median, and by about 0.3 e at most, in perchlorates, where our DFT code's match a calculation with all the electrons."}, "notes": ["Sites are numbered by element in the order of the structure's list, and are given only where an element's atoms differ by 0.05 e or more.", "A Bader charge is not an oxidation state: in a salt it's usually smaller, and in an alloy it also counts how the atoms share the space.", "Our own script averages the atoms' charges, and gives any maximum of the density on a bond between two like atoms of a non-metal or metalloid to those atoms.", "The remaining notes are on the crystal's structure and ground state.", "In a crystal of molecules, the gap in r²SCAN+rVV10 was typically 35 to 45% narrower than by G₀W₀ in our tests."], "values": {"mean_charges_e": {"C": 0.16, "H": 0.04, "O": -1.2, "N": -1.26}, "charges_of_unlike_sites_e": {"C1": -0.02, "C2": -0.04, "C3": -0.04, "C4": -0.03, "C5": -0.03, "C6": -0.04, "C7": -0.04, "C8": -0.03, "C9": -0.03, "C10": -0.03, "C11": -0.03, "C12": -0.03, "C13": 1.44, "C14": -0.03, "C15": 0.08, "C16": 0.32, "C17": 1.43, "C18": -0.02, "H1": 0.07, "H2": 0.07, "H3": 0.07, "H4": 0.07, "H5": -0.01, "H6": 0.07, "H7": 0.05, "H8": 0.07, "H9": 0.01, "H10": 0.02, "H11": 0.05, "H12": 0.07, "H13": 0.0, "H14": 0.08, "H15": 0.07, "H16": -0.01, "H17": 0.03, "H18": 0.06, "H19": 0.0}, "mean_basin_volumes_Å3": {"C": 10.0, "H": 6.7, "O": 18.8, "N": 10.9}}, "structure": {"cell": {"a": 7.811, "b": 8.568, "c": 11.408, "alpha": 74.74, "beta": 77.29, "gamma": 89.54}, "sites": [["C", "2i", 0.0317, 0.2827, 0.1137], ["C", "2i", 0.0206, 0.7433, 0.4874], ["C", "2i", 0.04, 0.1176, 0.1235], ["C", "2i", 0.0998, 0.6235, 0.562], ["C", "2i", 0.1125, 0.9832, 0.8302], ["C", "2i", 0.1132, 0.8902, 0.4231], ["C", "2i", 0.1286, 0.6528, 0.8496], ["C", "2i", 0.1959, 0.71, 0.1412], ["C", "2i", 0.2696, 0.6509, 0.575], ["C", "2i", 0.2725, 0.919, 0.7934], ["C", "2i", 0.2814, 0.7536, 0.8019], ["C", "2i", 0.2839, 0.9166, 0.4335], ["C", "2i", 0.3534, 0.516, 0.6496], ["C", "2i", 0.3623, 0.798, 0.5099], ["C", "2i", 0.375, 0.6377, 0.1399], ["C", "2i", 0.3752, 0.5395, 0.2725], ["C", "2i", 0.4569, 0.6895, 0.7666], ["C", "2i", 0.4784, 0.2298, 0.9101], ["H", "2i", 0.0314, 0.5075, 0.6117], ["H", "2i", 0.0527, 0.9844, 0.3644], ["H", "2i", 0.112, 0.2776, 0.5221], ["H", "2i", 0.1071, 0.1121, 0.8214], ["H", "2i", 0.0903, 0.6158, 0.1686], ["H", "2i", 0.1509, 0.3603, 0.0791], ["H", "2i", 0.1353, 0.5238, 0.8589], ["H", "2i", 0.1657, 0.0678, 0.0959], ["H", "2i", 0.17, 0.7827, 0.2084], ["H", "2i", 0.1906, 0.788, 0.0497], ["H", "2i", 0.2612, 0.4536, 0.3084], ["H", "2i", 0.3546, 0.0304, 0.3806], ["H", "2i", 0.3505, 0.2778, 0.9009], ["H", "2i", 0.3912, 0.9968, 0.7565], ["H", "2i", 0.3702, 0.6202, 0.3326], ["H", "2i", 0.393, 0.5549, 0.0798], ["H", "2i", 0.4711, 0.171, 1.0085], ["H", "2i", 0.4969, 0.8172, 0.5158], ["H", "2i", 0.5029, 0.1384, 0.858], ["O", "2i", 0.3333, 0.3765, 0.6457], ["O", "2i", 0.4128, 0.2553, 0.212], ["N", "2i", 0.4689, 0.556, 0.7171]], "relaxed_in": "r²SCAN+rVV10", "starting_structure": "a measured one from the Crystallography Open Database"}, "ground_state": {"method": "r²SCAN+rVV10", "program": "our DFT code", "energy_above_hull_meV_per_atom": 152, "magnetic_order": "none"}, "notes_on_the_results": {"notes": ["The remaining notes are on the crystal's structure and ground state.", "Its volume ends 6% smaller than in the measured structure from which it began. The calculation leaves out thermal and zero-point expansion."]}, "run_times": {"this_property": ["Our DFT code, r²SCAN+rVV10 single point with Bader charges (80 atoms, 72 k-points): 75 s on 16 vCPUs (Intel Xeon)."]}}